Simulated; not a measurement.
{"material": "ZrO2 with Ti on 18.8% of the cation sites, stress-free", "wanted": "its permittivity, stiffness and piezoelectric constants", "series": ["Fluorite oxides with 6 Ti on cation sites, in a cell of 32 formula units, stress-free: the host changes", "ZrO2 with 6 X on cation sites, in a cell of 32 formula units, stress-free: the element X changes", "ZrO2 with n Ti on cation sites, in a cell of 32 formula units, stress-free: the number n changes"], "method": "Plane-wave PAW DFT in our DFT code, at 0 K, in a neutral periodic cell of 32 formula units, Zr26Ti6O64, with a smooth cutoff centred at 570 eV (510 in HSE06). Structures were searched with the learned potential PET-MAD, and relaxed on the forces of r²SCAN+rVV10. The cations are in one fixed quasi-random arrangement. The search for the tetragonal phase leans against forms in which Hf and Zr lose their eighth bond, so such a form can lie lower. The cell's edges are relaxed and its angles held, but for the monoclinic one. Values in r²SCAN, PBEsol, LDA and HSE06 are each relaxed again in that functional, on its own lattice. Gaps are between the last filled and the first empty level on four k-points that include Γ, after a search for lower electronic states. Optical permittivities and Born charges are by perturbation theory, on k-points that our DFT code refines. The ions' harmonic response, the stiffness and the Berry phases are by finite differences on the k-point (¼, ¼, ¼), and in HSE06 on those four points.", "definitions": "Permittivities are relative and at fixed strain, stiffnesses are at fixed field, and piezoelectric constants are the proper ones. All are those of one domain, with no part from moving walls, hopping defects or a change of phase. Axes 1, 2 and 3 are x, y and z, which lie along or near each cell's a, b and c. In the polar phase a is the long axis, and c points along the polarisation as counted from the fluorite structure. The tetragonal phase has a cell like the fluorite's, and its fourfold axis is that of its largest shift, which is usually a. d33f is along c, with the plane across it clamped. A mean is a third of the trace. The effective polar frequency is that at which one vibration with all the Born charges' strength would give the ions' part of the permittivity. The shifts are means along axis 3, for a field or a strain along it, and linearity is tested only there. Coordinations are Hoppe's effective ones.", "known_errors": ["Mean errors of r²SCAN+rVV10 against measurements at room temperature, with marks that were set beforehand: monoclinic and polar fluorites' static permittivity, 17% on 4 values (mark 25%); bulk yttria-stabilised zirconia's static permittivity, 21% on 4 values (mark 20%) and 44% on 1 change with doping, which misses; doped tetragonal and cubic films' static permittivity, 41% on 6 values (mark 25%), which misses; yttria-stabilised zirconia's optical permittivity, 9% on 1 value (mark 10%).", "For HfO2 and its alloys alone, the sizes were off by these amounts: static permittivity −31 to +145% (8 values).", "For ZrO2 and its alloys alone, the sizes were off by these amounts: static permittivity −11 to +27% (6 values); optical permittivity +9% (1 value).", "Laboratories differ by up to about half on these permittivities. Stiffnesses, piezoelectric constants, strained films and uncompensated vacancies weren't checked against measurements.", "Against denser k-meshes, in one or two doped cells, the semilocal permittivities, stiffnesses and e33 moved by 0.2% at most, and the shears' e by under 2%, but the one k-point splits tetragonal HfO2's two equal principal values by up to 6%.", "In 16 polar cells VASP, along our DFT code's patterns of shifts, differed on average by 2.9% in the ions' part of ε33, 3.7% in e33 and 0.6% in C33.", "In 3 doped hafnias, the standard deviation between two or three quasi-random arrangements was 0 to 2% in the monoclinic phase's mean static permittivity, 1 to 5% in the polar one's, 18 to 39% in the tetragonal one's and 7 to 43% in e33.", "In 5 doped zirconias, the standard deviation between two or three quasi-random arrangements was 0 to 1% in the monoclinic phase's mean static permittivity, 1 to 10% in the polar one's, 2 to 7% in the tetragonal one's and 3 to 32% in e33."], "doubts": ["Some of these results are doubtful; see the notes after them."], "phases": {"polar orthorhombic (Pca2₁)": {"mean_static_permittivity": {"r²SCAN+rVV10": 34.8, "r²SCAN": 33.2, "PBEsol": 34.4, "LDA": 30.1, "HSE06": 31.4}, "static_permittivity_11_22_33": {"r²SCAN+rVV10": [25.0, 38.9, 40.5], "r²SCAN": [24.2, 36.8, 38.5], "PBEsol": [26.5, 38.9, 37.6], "LDA": [25.6, 33.7, 31.0], "HSE06": [23.2, 34.1, 36.9]}, "mean_optical_permittivity": {"r²SCAN+rVV10": 5.35, "r²SCAN": 5.27, "PBEsol": 5.88, "LDA": 5.91, "HSE06": 4.82}, "e33_C_per_m2": {"r²SCAN+rVV10": -3.53, "r²SCAN": -2.42, "PBEsol": -2.81, "LDA": -2.21, "HSE06": -2.2}, "e31_C_per_m2": {"r²SCAN+rVV10": -5.76, "r²SCAN": -4.43, "PBEsol": -4.58, "LDA": -2.69, "HSE06": -4.32}, "e32_C_per_m2": {"r²SCAN+rVV10": -3.99, "r²SCAN": -2.98, "PBEsol": -3.32, "LDA": -2.47, "HSE06": -2.57}, "e15_C_per_m2": {"r²SCAN+rVV10": -0.95, "r²SCAN": -0.77, "PBEsol": -0.84, "LDA": -0.62, "HSE06": -0.83}, "e24_C_per_m2": {"r²SCAN+rVV10": 0.5, "r²SCAN": 0.54, "PBEsol": 0.72, "LDA": 0.89, "HSE06": 0.46}, "d33_pm_per_V": {"r²SCAN+rVV10": -10.5, "r²SCAN": -4.1, "PBEsol": -6.1, "LDA": -3.7, "HSE06": -4.5}, "d31_pm_per_V": {"r²SCAN+rVV10": -37.9, "r²SCAN": -22.9, "PBEsol": -21.6, "LDA": -6.1, "HSE06": -29.4}, "d32_pm_per_V": {"r²SCAN+rVV10": -6.5, "r²SCAN": -3.4, "PBEsol": -5.1, "LDA": -3.6, "HSE06": -1.4}, "d15_pm_per_V": {"r²SCAN+rVV10": -22.9, "r²SCAN": -19.8, "PBEsol": -16.1, "LDA": -8.5, "HSE06": -34.4}, "d24_pm_per_V": {"r²SCAN+rVV10": 7.2, "r²SCAN": 7.0, "PBEsol": 9.3, "LDA": 11.1, "HSE06": 6.3}, "d33f_pm_per_V": {"r²SCAN+rVV10": -11.59, "r²SCAN": -7.09, "PBEsol": -9.25, "LDA": -6.34, "HSE06": -6.36}, "C11_C22_C33_GPa": {"r²SCAN+rVV10": [166, 328, 320], "r²SCAN": [180, 342, 340], "PBEsol": [211, 329, 321], "LDA": [332, 372, 357], "HSE06": [143, 348, 342]}, "C23_C13_C12_GPa": {"r²SCAN+rVV10": [78, 3, 37], "r²SCAN": [103, 30, 61], "PBEsol": [88, 31, 62], "LDA": [116, 89, 125], "HSE06": [109, 17, 56]}, "C44_C55_C66_GPa": {"r²SCAN+rVV10": [74, 49, 104], "r²SCAN": [74, 41, 91], "PBEsol": [70, 54, 104], "LDA": [78, 75, 122], "HSE06": [77, 24, 84]}, "Hill_bulk_and_shear_moduli_GPa": {"r²SCAN+rVV10": [105, 85], "r²SCAN": [130, 79], "PBEsol": [129, 86], "LDA": [190, 101], "HSE06": [118, 69]}, "gap_eV": {"r²SCAN+rVV10": 3.19, "r²SCAN": 3.27, "PBEsol": 2.78, "LDA": 2.74, "HSE06": 4.71}, "lattice_constants_A": {"r²SCAN+rVV10": [5.267, 4.998, 5.042], "r²SCAN": [5.314, 5.01, 5.062], "PBEsol": [5.238, 4.987, 5.027], "LDA": [5.174, 4.95, 4.981], "HSE06": [5.328, 4.994, 5.053]}, "what_explains_them_in_r²SCAN+rVV10": {"volume_per_cation_site_A3": 33.18, "density_g_per_cm3": 5.76, "by_element": {"Ti": {"coordination": 5.5, "bond_A": 1.986, "bader_charge_e": 2.35, "mean_born_charge_e": 5.34, "shift_against_O_pm_per_MV_per_cm": 1.98, "shift_against_O_pm_per_percent_of_strain": -3.3}, "Zr": {"coordination": 6.6, "bond_A": 2.134, "bader_charge_e": 2.69, "mean_born_charge_e": 5.44, "shift_against_O_pm_per_MV_per_cm": 1.26, "shift_against_O_pm_per_percent_of_strain": -1.78}, "O": {"coordination": 3.2, "bond_A": 2.1, "bader_charge_e": -1.31, "mean_born_charge_e": -2.71}}, "largest_shear_stress_that_the_held_shape_leaves_GPa": 0.9, "anions'_mean_polar_shift_A": 0.25, "effective_polar_frequency_per_cm": 265, "ions'_part_of_the_permittivity_33": {"linear": 35.2, "between fields of ±1 MV/cm": 34.9}, "with_the_ions_clamped": {"e33_C_per_m2": 0.66, "C33_GPa": 431}, "ions'_part_of_e33_C_per_m2": {"linear": -4.19, "between strains of ±0.5%": -4.11}}}, "tetragonal (P4₂/nmc)": {"mean_static_permittivity": {"r²SCAN+rVV10": 41.4, "r²SCAN": 40.4, "PBEsol": 43.0, "LDA": 44.7, "HSE06": 31.7}, "static_permittivity's_principal_values": {"r²SCAN+rVV10": [19.5, 49.7, 55.1], "r²SCAN": [19.8, 44.1, 57.4], "PBEsol": [21.0, 51.1, 56.8], "LDA": [21.7, 50.1, 62.4], "HSE06": [19.3, 36.2, 39.5]}, "mean_optical_permittivity": {"r²SCAN+rVV10": 5.29, "r²SCAN": 5.24, "PBEsol": 5.79, "LDA": 5.84, "HSE06": 4.79}, "Hill_bulk_and_shear_moduli_GPa": {"r²SCAN+rVV10": [159, 45]}, "gap_eV": {"r²SCAN+rVV10": 3.42, "r²SCAN": 3.45, "PBEsol": 3.01, "LDA": 2.97, "HSE06": 4.92}, "lattice_constants_A": {"r²SCAN+rVV10": [5.238, 5.041, 5.043], "r²SCAN": [5.271, 5.052, 5.055], "PBEsol": [5.219, 5.033, 5.033], "LDA": [5.143, 4.993, 4.994], "HSE06": [5.279, 5.054, 5.044]}, "share_of_Hf_and_Zr_with_eight_bonds_of_those_that_vacancies_allow": {"r²SCAN+rVV10": 0.62, "r²SCAN": 0.54, "PBEsol": 0.62, "LDA": 0.85, "HSE06": 0.23}, "what_explains_them_in_r²SCAN+rVV10": {"volume_per_cation_site_A3": 33.29, "density_g_per_cm3": 5.742, "by_element": {"Ti": {"coordination": 4.9, "bond_A": 1.927, "bader_charge_e": 2.35, "mean_born_charge_e": 5.35, "shift_against_O_pm_per_MV_per_cm": 2.04}, "Zr": {"coordination": 6.4, "bond_A": 2.135, "bader_charge_e": 2.69, "mean_born_charge_e": 5.47, "shift_against_O_pm_per_MV_per_cm": 2.15}, "O": {"coordination": 3.0, "bond_A": 2.085, "bader_charge_e": -1.31, "mean_born_charge_e": -2.72}}, "largest_shear_stress_that_the_held_shape_leaves_GPa": 0.4, "anions'_mean_tetragonal_shift_along_a_b_c_A": [0.34, 0.04, 0.02], "effective_polar_frequency_per_cm": 240, "ions'_part_of_the_permittivity_33": {"linear": 49.5, "between fields of ±1 MV/cm": 52.6}}}, "monoclinic (P2₁/c)": {"mean_static_permittivity": {"r²SCAN+rVV10": 22.8, "r²SCAN": 23.4, "PBEsol": 23.3, "LDA": 22.1, "HSE06": 22.1}, "static_permittivity's_principal_values": {"r²SCAN+rVV10": [17.4, 23.6, 27.4], "r²SCAN": [17.7, 23.8, 28.6], "PBEsol": [18.2, 23.9, 27.7], "LDA": [17.3, 23.2, 25.8], "HSE06": [17.4, 22.7, 26.2]}, "mean_optical_permittivity": {"r²SCAN+rVV10": 5.18, "r²SCAN": 5.12, "PBEsol": 5.63, "LDA": 5.66, "HSE06": 4.7}, "Hill_bulk_and_shear_moduli_GPa": {"r²SCAN+rVV10": [159, 82]}, "gap_eV": {"r²SCAN+rVV10": 3.36, "r²SCAN": 3.41, "PBEsol": 2.97, "LDA": 2.93, "HSE06": 4.77}, "lattice_constants_A": {"r²SCAN+rVV10": [5.278, 5.076, 5.16], "r²SCAN": [5.316, 5.1, 5.155], "PBEsol": [5.271, 5.072, 5.149], "LDA": [5.205, 5.025, 5.121], "HSE06": [5.31, 5.096, 5.129]}, "what_explains_them_in_r²SCAN+rVV10": {"angles_deg": [90.0, 90.0, 99.2], "volume_per_cation_site_A3": 34.12, "density_g_per_cm3": 5.602, "by_element": {"Ti": {"coordination": 5.6, "bond_A": 1.992, "bader_charge_e": 2.34, "mean_born_charge_e": 5.13, "shift_against_O_pm_per_MV_per_cm": 0.88}, "Zr": {"coordination": 6.7, "bond_A": 2.134, "bader_charge_e": 2.68, "mean_born_charge_e": 5.37, "shift_against_O_pm_per_MV_per_cm": 0.6}, "O": {"coordination": 3.3, "bond_A": 2.107, "bader_charge_e": -1.31, "mean_born_charge_e": -2.66}}, "largest_shear_stress_that_the_held_shape_leaves_GPa": 0.5, "effective_polar_frequency_per_cm": 335, "ions'_part_of_the_permittivity_33": {"linear": 18.7, "between fields of ±1 MV/cm": 18.7}}}}, "changes": {"from": "ZrO2, stress-free", "the polar phase's mean static permittivity": {"r²SCAN+rVV10": 9.8, "r²SCAN": 7.4, "PBEsol": 8.0, "LDA": 5.6, "HSE06": 6.6, "methods_agree_on_the_sign": "yes"}, "the polar phase's e33, in C/m²": {"r²SCAN+rVV10": -1.87, "r²SCAN": -0.94, "PBEsol": -1.25, "LDA": -0.43, "HSE06": -0.79, "methods_agree_on_the_sign": "yes"}, "the polar phase's d33 with its plane clamped, in pm/V": {"r²SCAN+rVV10": -7.16, "r²SCAN": -3.19, "PBEsol": -4.96, "LDA": -1.58, "HSE06": -2.8, "methods_agree_on_the_sign": "yes"}, "the tetragonal phase's mean static permittivity": {"r²SCAN+rVV10": -7.3, "r²SCAN": -16.4, "PBEsol": -8.5, "LDA": 4.5, "HSE06": -20.6, "methods_agree_on_the_sign": "no"}, "the monoclinic phase's mean static permittivity": {"r²SCAN+rVV10": 3.0, "r²SCAN": 3.3, "PBEsol": 2.7, "LDA": 2.6, "HSE06": 2.9, "methods_agree_on_the_sign": "yes"}}, "r²SCAN+rVV10_structure_of_the_polar_phase": {"cell_A": [[10.533, 0.0, 0.0], [0.0, 9.995, 0.0], [0.0, 0.0, 10.084]], "fractional_positions": {"Ti": "0.9772 0.9972 0.9996; 0.7729 0.4954 0.7442; 0.5180 0.7450 0.7407; 0.4802 0.4970 0.4915; 0.5184 0.2542 0.2563; 0.2748 0.5046 0.7361", "Zr": "0.9861 0.9928 0.5019; 0.0131 0.7583 0.7528; 0.0154 0.7603 0.2479; 0.9790 0.4885 0.9995; 0.9896 0.4944 0.5027; 0.0115 0.2546 0.7524; 0.0153 0.2574 0.2540; 0.7607 0.9877 0.7518; 0.7643 0.9957 0.2460; 0.7324 0.7519 0.9950; 0.7370 0.7547 0.4981; 0.7632 0.4891 0.2546; 0.7272 0.2596 0.0053; 0.7368 0.2627 0.5069; 0.4860 0.9912 0.9964; 0.4885 0.9897 0.5047; 0.5159 0.7589 0.2495; 0.4803 0.4883 0.0048; 0.5145 0.2625 0.7498; 0.2653 0.9895 0.7551; 0.2653 0.9952 0.2472; 0.2343 0.7577 0.0026; 0.2361 0.7599 0.4997; 0.2654 0.4866 0.2525; 0.2335 0.2581 0.9951; 0.2419 0.2617 0.5056", "O": "0.8580 0.8531 0.8723; 0.8869 0.8553 0.6238; 0.8634 0.8571 0.3724; 0.8918 0.8633 0.1187; 0.9306 0.5888 0.8192; 0.8167 0.5888 0.5768; 0.9324 0.5917 0.3243; 0.8136 0.5900 0.0763; 0.8461 0.3626 0.8695; 0.8941 0.3608 0.6252; 0.8663 0.3565 0.3770; 0.8823 0.3509 0.1250; 0.9315 0.0870 0.8331; 0.8220 0.0955 0.5822; 0.9292 0.0926 0.3256; 0.8190 0.0887 0.0676; 0.6023 0.8716 0.8649; 0.6367 0.8846 0.6211; 0.6151 0.8977 0.3706; 0.6388 0.8903 0.1183; 0.6833 0.6408 0.8107; 0.5613 0.6462 0.5685; 0.6824 0.6593 0.3213; 0.5654 0.6553 0.0727; 0.5997 0.3814 0.8876; 0.6537 0.3898 0.6449; 0.6066 0.3959 0.3898; 0.6293 0.3928 0.1364; 0.6731 0.1439 0.8375; 0.5744 0.1551 0.5788; 0.6809 0.1685 0.3206; 0.5650 0.1552 0.0905; 0.3572 0.8586 0.8786; 0.3936 0.8473 0.6312; 0.3665 0.8634 0.3766; 0.3888 0.8570 0.1256; 0.4358 0.6043 0.8137; 0.3169 0.5873 0.5700; 0.4326 0.5925 0.3320; 0.3165 0.5895 0.0771; 0.3490 0.3743 0.8656; 0.4003 0.3680 0.6172; 0.3680 0.3578 0.3746; 0.3874 0.3472 0.1268; 0.4288 0.0977 0.8267; 0.3233 0.0906 0.5746; 0.4375 0.1054 0.3222; 0.3149 0.0877 0.0671; 0.1052 0.8905 0.8827; 0.1377 0.8943 0.6279; 0.1151 0.8947 0.3768; 0.1404 0.8874 0.1294; 0.1871 0.6437 0.8149; 0.0674 0.6636 0.5704; 0.1840 0.6581 0.3225; 0.0654 0.6546 0.0692; 0.0964 0.3772 0.8854; 0.1494 0.3987 0.6383; 0.1175 0.3930 0.3813; 0.1341 0.3859 0.1288; 0.1817 0.1565 0.8193; 0.0710 0.1622 0.5706; 0.1838 0.1604 0.3233; 0.0631 0.1404 0.0722"}}, "notes_on_the_results": {"doubts": ["The polar phase's softest strain has a modulus of 45 GPa in r²SCAN+rVV10, 39 GPa in r²SCAN, 52 GPa in PBEsol, 73 GPa in LDA and 24 GPa in HSE06, so the constants d that involve it are uncertain.", "The methods disagree widely on the polar phase's e33, in C/m²: from -3.53 to -2.2.", "In r²SCAN+rVV10, r²SCAN, PBEsol and HSE06 the tetragonal cell has distorted with the cell's own period, and only 23 to 62% of the Hf and Zr that could have eight bonds keep them. That can halve its permittivity. The other methods are in a less distorted form."]}, "run_times": ["one phase's search with PET-MAD, and its r²SCAN+rVV10 relaxations in our DFT code, 3 runs (96 atoms): 206 to 431 s each on 4 vCPUs (AMD EPYC).", "one phase's search with PET-MAD, and its r²SCAN+rVV10 relaxations in our DFT code, 3 runs (96 atoms): 165 to 297 s each on 8 vCPUs (AMD EPYC).", "r²SCAN+rVV10 relaxations and responses to fields and strains, for 3 phases, in our DFT code (96 atoms): 3,570 s on 8 vCPUs (AMD EPYC).", "the phases relaxed again in r²SCAN, in our DFT code, with steps from PET-MAD (96 atoms): 220 s on 4 vCPUs (AMD EPYC).", "r²SCAN relaxations and responses to fields and strains, for 3 phases, in our DFT code (96 atoms): 1,851 s on 8 vCPUs (AMD EPYC).", "the phases relaxed again in PBEsol, in our DFT code, with steps from PET-MAD (96 atoms): 131 s on 4 vCPUs (AMD EPYC).", "PBEsol relaxations and responses to fields and strains, for 3 phases, in our DFT code (96 atoms): 1,334 s on 8 vCPUs (AMD EPYC).", "the phases relaxed again in LDA, in our DFT code, with steps from PET-MAD (96 atoms): 207 s on 4 vCPUs (AMD EPYC).", "LDA relaxations and responses to fields and strains, for 3 phases, in our DFT code (96 atoms): 1,325 s on 8 vCPUs (AMD EPYC).", "HSE06 relaxations and responses to fields and strains, for 3 phases, in our DFT code (96 atoms): 368 s on one H200."]}